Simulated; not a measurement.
{"formula": "Ca6Au3Zn", "space_group": "P2_1/m", "property": "Bader charges", "method": {"name": "r²SCAN, with Bader's analysis of the density", "program": "our DFT code", "known_error": "In our tests on over 100 crystals, our DFT code's and VASP's mean charges of an element differed by 0.01 e in the median, and by about 0.3 e at most, in perchlorates, where our DFT code's match a calculation with all the electrons."}, "notes": ["Sites are numbered by element in the order of the structure's list, and are given only where an element's atoms differ by 0.05 e or more.", "A Bader charge is not an oxidation state: in a salt it's usually smaller, and in an alloy it also counts how the atoms share the space.", "Our own script averages the atoms' charges, and gives any maximum of the density on a bond between two like atoms of a non-metal or metalloid to those atoms.", "Electrons between the atoms, as in an electride, count as an atom's unless the density has a maximum there.", "The values leave out spin–orbit coupling."], "structure": {"cell": {"a": 10.932, "b": 4.39, "c": 12.986, "beta": 110.87}, "sites": [["Ca", "2e", 0.0249, 0.25, 0.3886], ["Ca", "2e", 0.0744, 0.25, 0.9094], ["Ca", "2e", 0.3945, 0.25, 0.573], ["Ca", "2e", 0.658, 0.25, 0.9033], ["Ca", "2e", 0.6595, 0.25, 0.2018], ["Ca", "2e", 0.7533, 0.25, 0.6754], ["Au", "2e", 0.1431, 0.25, 0.1639], ["Au", "2e", 0.3989, 0.25, 0.9653], ["Au", "2e", 0.802, 0.25, 0.4636], ["Zn", "2e", 0.4144, 0.25, 0.285]], "relaxed_in": "r²SCAN", "starting_structure": "a calculated one from the Alexandria database"}, "values": {"mean_charges_e": {"Ca": 1.29, "Au": -2.06, "Zn": -1.57}, "charges_of_unlike_sites_e": {"Ca1": 1.27, "Ca2": 1.32, "Ca3": 1.29, "Ca4": 1.35, "Ca5": 1.31, "Ca6": 1.23, "Au1": -2.25, "Au2": -1.71, "Au3": -2.24}, "mean_basin_volumes_Å3": {"Ca": 17.6, "Au": 48.5, "Zn": 40.1}}, "ground_state": {"method": "r²SCAN", "program": "our DFT code", "energy_above_hull_meV_per_atom": 79, "magnetic_order": "none"}, "run_times": {"this_property": ["Our DFT code, r²SCAN single point with Bader charges (20 atoms, 160 k-points): 25 s on 16 vCPUs (AMD EPYC)."]}}